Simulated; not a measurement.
{"formula": "LiSr2Pt4Ge3", "space_group": "P-4m2", "property": "electric field gradients and quadrupole couplings", "method": {"name": "r²SCAN", "program": "dft", "known_error": "These runs use's own PAW data, which differ from the ground state's."}, "notes": ["The gradients are for atoms at rest. Vzz is the tensor's principal value of largest size. A coupling is the size of eQVzz/h, for the isotope's tabulated quadrupole moment Q (Stone, IAEA, INDC(NDS)-0833, 2021). A site's number counts its element's sites in the structure's order.", "Spin–orbit coupling is left out, which can move the gradients at and beside Pt. In our tests it moved some heavy elements' by next to nothing, and Bi's in Bi₂Se₃ by over half."], "caution": "Some of these results are doubtful; see the notes after them.", "values": {"sites": {"Li": {"Vzz_1e21_V_per_m2": 0.09, "asymmetry": 0.0, "isotope": "7Li", "quadrupole_coupling_size_MHz": 0.083, "highest_NQR_line_MHz": 0.041}, "Sr": {"Vzz_1e21_V_per_m2": -2.25, "asymmetry": 0.09, "isotope": "87Sr", "quadrupole_coupling_size_MHz": 16.6, "highest_NQR_line_MHz": 2.76}, "Pt1": {"Vzz_1e21_V_per_m2": 6.57, "asymmetry": 0.0, "Vzz_axis": "along c"}, "Pt2": {"Vzz_1e21_V_per_m2": 3.71, "asymmetry": 0.0, "Vzz_axis": "along c"}, "Pt3": {"Vzz_1e21_V_per_m2": 35.9, "asymmetry": 0.06, "Vzz_axis": "at right angles to c"}, "Ge1": {"Vzz_1e21_V_per_m2": -2.5, "asymmetry": 0.0, "isotope": "73Ge", "quadrupole_coupling_size_MHz": 11.8, "highest_NQR_line_MHz": 1.97}, "Ge2": {"Vzz_1e21_V_per_m2": -2.36, "asymmetry": 0.07, "isotope": "73Ge", "quadrupole_coupling_size_MHz": 11.2, "highest_NQR_line_MHz": 1.86}}}, "structure": {"cell": {"a": 4.322, "c": 10.372}, "sites": [["Li", "1a", 0, 0, 0], ["Sr", "2g", 0, 0.5, 0.2459], ["Pt", "1c", 0.5, 0.5, 0.5], ["Pt", "1d", 0, 0, 0.5], ["Pt", "2g", 0, 0.5, 0.8687], ["Ge", "1b", 0.5, 0.5, 0], ["Ge", "2g", 0, 0.5, 0.6275]], "relaxed_in": "r²SCAN", "starting_structure": "a calculated one from the Alexandria database"}, "ground_state": {"method": "r²SCAN", "program": "dft", "energy_above_hull_meV_per_atom": 0, "magnetic_order": "none"}, "notes_on_the_results": {"notes": ["At Pt2, a coarser mesh of k-points changes the gradient by 7%.", "By Löwdin's projections in the DFT code, Pt1's d orbitals hold 9.01 electrons, and dxy + dx²−y² − (dxz + dyz)/2 − dz² is −0.06, with z along the axis of Vzz; Pt2's d orbitals hold 9.01 electrons, and dxy + dx²−y² − (dxz + dyz)/2 − dz² is −0.03, with z along the axis of Vzz; Pt3's d orbitals hold 9.14 electrons, and dxy + dx²−y² − (dxz + dyz)/2 − dz² is −0.16, with z along the axis of Vzz. These counts move charge from anions to cations, so they compare only between sites with like neighbours, and to about 0.03 electron. A positive imbalance makes Vzz more positive, but uneven p orbitals, which aren't counted, often outweigh it.", "The gradient at Pt1, Pt2 and Pt3 is what is left of large parts that cancel.", "At Li, Sr, Ge1 and Ge2, a coarser mesh of k-points may change the gradient by up to a quarter, or by 0.04 × 10²¹ V/m² where it is small.", "We haven't compared a gradient at Pt1, Pt2 and Pt3 with measurement, so the known error doesn't cover it."]}, "run_times": {"this_property": ["r²SCAN single point with electric field gradients (10 atoms, 2,000 k-points): 95 s on 4 vCPUs (Intel Xeon).", "r²SCAN single point with electric field gradients on a coarser k-mesh as a check (10 atoms, 968 k-points): 63 s on 4 vCPUs (Intel Xeon).", "r²SCAN single point (10 atoms, 432 k-points): 55 s on 4 vCPUs (Intel Xeon).", "Together these used 14 vCPU-minutes."]}}